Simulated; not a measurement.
{"formula": "LaMg2Zn2Sn2", "space_group": "R-3m", "property": "Bader charges", "method": {"name": "r²SCAN, with Bader's analysis of the density", "program": "our DFT code", "known_error": "In our tests on over 100 crystals, our DFT code's and VASP's mean charges of an element differed by 0.01 e in the median, and by about 0.3 e at most, in perchlorates, where our DFT code's match a calculation with all the electrons."}, "notes": ["A Bader charge is not an oxidation state: in a salt it's usually smaller, and in an alloy it also counts how the atoms share the space.", "Our own script averages the atoms' charges, and gives any maximum of the density on a bond between two like atoms of a non-metal or metalloid to those atoms.", "Electrons between the atoms, as in an electride, count as an atom's unless the density has a maximum there.", "The values leave out spin–orbit coupling."], "structure": {"cell": {"a": 4.704, "c": 25.069}, "sites": [["La", "3a", 0, 0, 0], ["Mg", "6c", 0, 0, 0.1381], ["Zn", "6c", 0, 0, 0.447], ["Sn", "6c", 0, 0, 0.2553]], "relaxed_in": "r²SCAN", "starting_structure": "a calculated one from the Alexandria database"}, "values": {"mean_charges_e": {"La": 1.36, "Mg": 1.49, "Zn": -0.6, "Sn": -1.57}, "mean_basin_volumes_Å3": {"La": 26.2, "Mg": 6.9, "Zn": 22.1, "Sn": 38.0}}, "ground_state": {"method": "r²SCAN", "program": "our DFT code", "energy_above_hull_meV_per_atom": 119, "magnetic_order": "none"}, "run_times": {"this_property": ["Our DFT code, r²SCAN single point with Bader charges (7 atoms, 578 k-points): 29 s on 4 vCPUs (Intel Xeon)."]}}